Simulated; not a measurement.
{"formula": "ScFe2BC", "space_group": "Cmcm", "property": "relaxed structure and formation energy", "method": {"name": "r²SCAN", "program": "dft", "known_error": "On magnetic metals in our tests, it missed measured formation enthalpies by 0.08 eV per atom and volumes by 2% on average. Its competing phases and elements may have used one too. Put on one zero, their energies agreed within 0.13 meV per atom in nine of ten, but about one magnetic run in fifty ended in another state."}, "notes": ["A learned potential took the relaxation's first steps, and DFT finished it. No distortion of lower symmetry was looked for, except any that an order of spins or orbitals brings, so the crystal may be unstable against one.", "The hull is built from a list of measured and predicted phases of these elements, in the same method. Most of those were relaxed by a learned potential and then loosely by DFT, which in a few left the potential's cell as it was.", "In our tests the cohesive energies of 22 transition metals missed by 0.4 eV per atom on average, and a compound carries its elements' errors in proportion.", "The states at the Fermi level are averaged over about 0.1 eV.", "Our list of phases has no other structure of this formula, so none was compared.", "r²SCAN puts the magnetic metals Cr, Fe and Co too low in energy beside many of their compounds, so one that has been made can seem unstable, most of all where that element is among its competing phases. In our tests, the formation energies of CoSb, Co₂P, Zr₂Co, HfCo₂, FeGe, FeSi and Cr₃Si lay about 0.1 to 0.2 eV per atom above measured ones, but those of Pt's alloys with Cr or Fe (CrPt₃, FePt, FePt₃ and Fe₃Pt) lay about as far below.", "r²SCAN can give a metal moments that are too large, or that the real one lacks, and can choose the wrong order."], "structure": {"cell": {"a": 3.259, "b": 10.097, "c": 6.523}, "sites": [["Sc", "4c", 0, 0.4593, 0.25], ["Fe", "8f", 0, 0.1737, 0.0609], ["B", "4c", 0, 0.7352, 0.25], ["C", "4a", 0, 0, 0]], "relaxed_in": "r²SCAN", "before_relaxation": {"source": "a calculated one, made by putting other elements into a structure from the Materials Project or the Crystallography Open Database and relaxing it with the learned potential PET-OMat", "space_group": "Cmcm", "cell": {"a": 3.292, "b": 9.917, "c": 6.459}, "sites": [["Sc", "4c", 0, 0.4531, 0.25], ["Fe", "8f", 0, 0.1736, 0.0628], ["B", "4c", 0, 0.7343, 0.25], ["C", "4a", 0, 0, 0]]}}, "values": {"formation_energy_eV_per_atom": -0.35, "energy_above_hull_meV_per_atom": 75, "cohesive_energy_eV_per_atom": 5.78, "band_gap_eV": 0.0, "states_at_fermi_level_per_eV_per_atom": 0.34, "unenhanced_sommerfeld_coefficient_mJ_per_K2_per_mol_of_atoms": 0.8, "density_g_per_cm3": 5.55, "volume_Å3_per_atom": 10.73, "magnetic_order": "antiferromagnetic", "kind_of_order_is_decided_in_this_method": true, "net_moment_μB_per_formula_unit": 0.0, "dimensions_of_bonding": 3, "is_polar": false, "nearest_neighbours_Å": {"Fe–C": 1.8, "Fe–B": 2.14, "Sc–C": 2.34}, "neighbours": {"Sc": "4 C at 2.34 Å, 3 B at 2.79 Å, 10 Fe (4 at 2.93, 4 at 2.98 and 2 at 3.14 Å) and 4 Sc (2 at 3.26 and 2 at 3.36 Å)", "Fe": "1 C at 1.80 Å, 3 B (2 at 2.14 and 1 at 2.23 Å), 3 Fe (2 at 2.38 and 1 at 2.47 Å) and 5 Sc (2 at 2.93, 2 at 2.98 and 1 at 3.14 Å) [FeCB₃ tetrahedron, uneven bonds, angles 99 to 114°]", "B": "6 Fe (4 at 2.14 and 2 at 2.23 Å) and 3 Sc at 2.79 Å", "C": "2 Fe at 1.80 Å (180° apart) and 4 Sc at 2.34 Å"}, "lowest_mixture_of_other_formulas": [{"formula": "Sc2BC2", "space_group": "I4/mmm", "share_of_atoms": 0.5, "formation_energy_eV_per_atom": -0.705, "structure_is_from": "the Materials Project"}, {"formula": "Fe2B", "space_group": "I4/mcm", "share_of_atoms": 0.3, "formation_energy_eV_per_atom": -0.243, "structure_is_from": "the Materials Project"}, {"formula": "Fe", "share_of_atoms": 0.2}], "energy_above_that_mixture_meV_per_atom": 75}, "notes_on_the_results": {"notes": ["Through its 4 C, Sc shares edges with 4 Sc, and corners with 4 Sc (Sc–C–Sc 180°). That count leaves out Fe and B.", "The formation energy is relative to hcp Sc (ferromagnetic in r²SCAN, unlike the real metal; the moments lower that metal by about 40 meV per Sc atom), ferromagnetic bcc Fe, α-rhombohedral B and graphite.", "The relaxed crystal is itself among the listed phases, one from Alexandria."]}, "run_times": {"relaxation_and_ground_state": ["The learned potential PET-OMat, first guess at the structure, which DFT may not use (10 atoms): 10 s on 4 vCPUs (AMD EPYC).", "r²SCAN single point, 12 runs: from 10 s (10 atoms, 400 k-points, light settings) to 63 s (10 atoms, 400 k-points, spin-polarised, light settings) on 4 vCPUs, summing to 5.7 min.", "r²SCAN single point, 8 runs (spin-polarised, light settings): from 5 s (10 atoms, 400 k-points) to 15 s (20 atoms, 200 k-points) on 16 vCPUs (AMD EPYC), summing to 82 s.", "r²SCAN single point (20 atoms, 432 k-points, spin-polarised): 4 s on one H100 GPU.", "r²SCAN relaxation (10 atoms, 400 k-points, spin-polarised, 7 steps): 29 s on 4 vCPUs (Intel Xeon 6975P-C).", "r²SCAN relaxation, 2 runs (20 atoms, spin-polarised, 7 steps): 4 s (192 k-points) and 5 s (180 k-points) on one H100 GPU.", "r²SCAN single point (20 atoms, 200 k-points, spin-polarised, light settings): 46 s on 4 vCPUs (AMD EPYC 9R45).", "r²SCAN single point with band energies (20 atoms, 432 k-points, bands at 210 k-points, spin-polarised): 56 s on 16 vCPUs (AMD EPYC).", "Together these used 65 vCPU-minutes and 13 s of an H100."]}}